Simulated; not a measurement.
{"material": "amorphous SiO₂", "defect": "interstitial Cl", "method": "These results are calculated by density functional theory, in the hybrid HSE06 unless a key names another functional. The film is modelled by 6 periodic cells, with no surface, which were chosen from 12 for a low energy, a wide gap and few dangling bonds. First the learned potential PET-MAD-S 1.6 quenched them from the melt at about 80 K/ps, with springs to keep hot anions from pairing. r²SCAN then aged each by keeping whichever of over 100 local disturbances lowered it, and r²SCAN+rVV10 relaxed it to zero stress. Plain r²SCAN then relaxed its atoms once more. Each site is a random hollow of a cell. The film only relaxes about the defect, and isn't melted or annealed with it, so an impurity that was there during growth may be bonded otherwise. The search can move the defect by a bond or more, and to another place at each charge. Our plane-wave PAW DFT code relaxed each charge at fixed volume and spin, first in r²SCAN (500 eV) from distorted starts and from the neighbouring charges' structures, and then in HSE06 (450 eV) from the best of those, at the k-point (¼, ¼, ¼), with Γ too for the band edges. Spin–orbit coupling and zero-point motion are left out. Charged cells have Kumagai and Oba's correction, and vertical levels that of Gake et al., both in our own code, with the film's dielectric constants from perturbation theory in r²SCAN, at Γ in one to three of its cells.", "known_error": "In our tests, mostly on vacancies, H and main-group guests in oxides and nitrides, a site's thermodynamic level in HSE06 moved by 0.05 eV in VASP at the same structures (root mean square), by 0.2 in a cell four times as large, and by 0.2 with 60% more starts, which moved a mean of six sites by 0.1. Most hardly moved, and a few by 1 eV or more. Those starts moved HSE06's vertical levels by 0.4 eV, and formation energies in both HSE06 and r²SCAN by 0.2, apart from two sites in Si₃N₄. Where we compared them, HSE06's gaps of such cells lay from about 1.5 eV under measured ones (SiO₂ and AlN) to about 1 over (Nb₂O₅), so whether a level near an edge is in a real film's gap isn't settled.", "check_against_measurements": "In HSE06, eleven vertical levels in amorphous oxides were 0.9 eV from measured absorption, photoemission and detrapping energies (root mean square), which misses our bar of 0.6, though an absorption also has the attraction that these leave out. The error in a change was 1.2 eV, against 2.1 for predicting none. HSE06's thermodynamic levels in two silicate glasses failed against redox potentials in melts: under 80% of pairs were in order, and changes were worse than predicting none. A melt compensates each charge and these cells don't, and the errors follow the defect's charge, by about 1 eV for each unit.", "warnings": ["Some of these results are doubtful; see the notes after them."], "definitions": "A level is the Fermi level at which two relaxed charges are equal in energy, whatever barrier lies between them. A vertical level keeps the atoms of its first charge, and has no attraction between electron and hole. Each method's edges are its own highest filled and lowest empty levels of the same cell with nothing added. They can be tail states, and they and the film's own traps can lie on the miscoordinated atoms that a fast quench leaves. U is the level at which a charge gains an electron less that at which it loses one. It is given only at sites where every carrier is on or beside the defect, so its mean needn't be the difference of the mean levels. A carrier counts as spread if under about half of it lies in a sphere of 15 atoms' volume. So small a cell can't hold a shallow, hydrogen-like state. A state with no unpaired electron is spin-restricted. Each method has its own state of each charge, which is the lowest that it found, except that one with a spread carrier has to be 0.7 eV lower to count, and one with a carrier trapped elsewhere 0.5 eV. Charges that weren't tried can be lower, as the film itself can trap further carriers. A bond is any contact within 0.45 Å of the covalent radii's sum that no third atom bridges at over 80°. Formation energies have the Fermi level at the method's own valence edge, and exchange atoms with Cl₂ molecules. They leave out what the glass itself gained, where undoing the defect shows a gain.", "charges_tried": ["+1", "0", "−1"], "sites": 6, "levels": [{"charges": "+1/0", "above_valence_edge_in_hse06_ev": {"mean": 1.7, "standard_deviation": 0.31, "sites": 6}, "below_conduction_edge_in_hse06_ev": {"mean": 5.79, "standard_deviation": 0.32, "sites": 6}, "above_valence_edge_by_site_in_hse06_ev": [1.41, 1.64, 1.47, 2.2, 1.55, 1.96], "above_valence_edge_in_r2scan_ev": {"mean": 0.72, "standard_deviation": 0.27, "sites": 6}, "notes_on_hse06": ["At 1 of the 6 sites the spin changes on the atoms beside the Cl, and hardly on the Cl itself."]}, {"charges": "0/−1", "above_valence_edge_in_hse06_ev": {"mean": 3.41, "standard_deviation": 0.18, "sites": 6}, "below_conduction_edge_in_hse06_ev": {"mean": 4.08, "standard_deviation": 0.14, "sites": 6}, "above_valence_edge_by_site_in_hse06_ev": [3.69, 3.38, 3.39, 3.28, 3.19, 3.52], "above_valence_edge_in_r2scan_ev": {"mean": 2.52, "standard_deviation": 0.14, "sites": 6}, "notes_on_hse06": ["At 1 of the 6 sites the spin changes on the atoms beside the Cl, and hardly on the Cl itself."]}], "vertical_levels": [{"from_charge": "+1", "to_charge": "0", "above_valence_edge_in_hse06_ev": {"mean": 5.63, "standard_deviation": 0.8, "sites": 6}, "below_conduction_edge_in_hse06_ev": {"mean": 1.86, "standard_deviation": 0.81, "sites": 6}, "above_valence_edge_by_site_in_hse06_ev": [5.11, 5.26, 5.53, 7.2, 5.1, 5.6]}, {"from_charge": "0", "to_charge": "+1", "above_valence_edge_in_hse06_ev": {"mean": -0.53, "sites": 1}, "below_conduction_edge_in_hse06_ev": {"mean": 8.01, "sites": 1}, "above_valence_edge_by_site_in_hse06_ev": [null, null, null, null, null, -0.53], "notes_on_hse06": ["At 5 of the 6 sites there is no value, as a carrier lay away from the defect, the orbital nearest the gap wasn't the defect's, the changed state wasn't found on it, or a calculation failed. The mean leaves such sites out.", "At 1 of the 6 sites it lies within the valence band."]}, {"from_charge": "0", "to_charge": "−1", "above_valence_edge_in_hse06_ev": {"mean": 4.93, "standard_deviation": 0.24, "sites": 6}, "below_conduction_edge_in_hse06_ev": {"mean": 2.56, "standard_deviation": 0.25, "sites": 6}, "above_valence_edge_by_site_in_hse06_ev": [4.88, 4.61, 4.83, 4.93, 5.04, 5.33]}, {"from_charge": "−1", "to_charge": "0", "above_valence_edge_in_hse06_ev": {"mean": 1.53, "standard_deviation": 0.08, "sites": 6}, "below_conduction_edge_in_hse06_ev": {"mean": 5.96, "standard_deviation": 0.1, "sites": 6}, "above_valence_edge_by_site_in_hse06_ev": [1.55, 1.43, 1.64, 1.61, 1.49, 1.46]}], "u_by_charge_in_hse06_ev": {"0": {"mean": 1.7, "standard_deviation": 0.4, "sites": 6}}, "states_in_hse06": [{"charge": "+1", "sites_by_where_its_carriers_lie": {"on or beside the defect": 6}, "sites_where_it_is_the_lowest_of_the_charges_tried_somewhere_in_the_gap": 6, "sites_by_unpaired_electrons": {"0": 6}, "sites_with_a_new_bond_between_anions": {"Cl–O": 6}, "bonds_of_the_added_Cl": {"O": {"mean_number": 1.0, "mean_length_angstrom": 1.7}, "Si": {"mean_number": 0.2, "mean_length_angstrom": 2.31}}, "formation_energy_in_hse06_ev": {"mean": -0.44, "standard_deviation": 0.33, "sites": 6}, "formation_energy_in_r2scan_ev": {"mean": 0.3, "standard_deviation": 0.28, "sites": 6}}, {"charge": "0", "sites_by_where_its_carriers_lie": {"on or beside the defect": 6}, "sites_where_it_is_the_lowest_of_the_charges_tried_somewhere_in_the_gap": 6, "sites_by_unpaired_electrons": {"1": 6}, "sites_by_element_with_most_spin": {"Cl": 5, "O": 1}, "spin_on_the_added_Cl_where_the_state_has_unpaired_electrons": {"mean": 0.77, "standard_deviation": 0.31, "sites": 6}, "bonds_of_the_added_Cl": {"Si": {"mean_number": 0.2, "mean_length_angstrom": 2.05}}, "formation_energy_in_hse06_ev": {"mean": 1.26, "standard_deviation": 0.04, "sites": 6}, "formation_energy_in_r2scan_ev": {"mean": 1.02, "standard_deviation": 0.04, "sites": 6}}, {"charge": "−1", "sites_where_it_is_the_lowest_of_the_charges_tried_somewhere_in_the_gap": 6, "sites_by_unpaired_electrons": {"0": 6}, "bonds_of_the_added_Cl": {"Si": {"mean_number": 1.0, "mean_length_angstrom": 2.23}}, "formation_energy_in_hse06_ev": {"mean": 4.67, "standard_deviation": 0.17, "sites": 6}, "formation_energy_in_r2scan_ev": {"mean": 3.55, "standard_deviation": 0.14, "sites": 6}}], "film": {"cells": 6, "atoms_in_a_cell": {"O": 72, "Si": 36}, "atoms_of_all_its_cells_by_number_of_bonds_in_r2scan": {"O": {"2": 432}, "Si": {"4": 216}}, "density_in_r2scan_rvv10_g_per_cm3": 2.26, "static_dielectric_constant_in_r2scan": 3.8, "electronic_dielectric_constant_in_r2scan": 2.14, "gap_in_hse06_ev": 7.49, "gap_in_r2scan_ev": 6.37, "cells_found_to_trap_one_hole_stably_with_nothing_added_in_hse06": "2 of 6", "cells_found_to_trap_one_electron_stably_with_nothing_added_in_hse06": "1 of 6"}, "notes_on_the_results": {"warnings": ["HSE06 often shares a hole between two O in silica, as at five of our six sites of Al there, where spin resonance finds it on one."]}, "run_times": ["a batch of r²SCAN relaxations in our DFT code, 134 runs (108 to 109 atoms): 15 to 1,742 s each on 16 vCPUs (AMD EPYC, Intel Xeon).", "a batch of r²SCAN single points in our DFT code, 6 runs (108 atoms): 9 to 12 s each on 16 vCPUs (AMD EPYC).", "a batch of HSE06 relaxations in our DFT code, 31 runs (2 to 109 atoms): 10 to 905 s each on 16 vCPUs (AMD EPYC).", "a batch of HSE06 single points in our DFT code, 12 runs (108 to 109 atoms): 28 to 7,267 s each on 16 vCPUs (AMD EPYC)."]}